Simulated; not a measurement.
{"formula": "Mn3Ni2Si", "space_group": "Fd-3m", "property": "electric field gradients and quadrupole couplings", "method": {"name": "r²SCAN", "program": "our DFT code", "known_error": "In our tests on 74 crystals, none a known magnet or with a U, 83 quadrupole couplings lay typically 10% from the measured ones, but small ones can be far off, and in four salts with nearly degenerate d orbitals Fe's Mössbauer splittings were mostly 1.6 to 3 times too large."}, "notes": ["The gradients are for atoms at rest. Vzz is the tensor's principal value of largest size. A coupling is the size of eQVzz/h, for the isotope's tabulated quadrupole moment Q (Stone, IAEA, INDC(NDS)-0833, 2021).", "The gradient at Ni is less sure than the known error says. In our repeats of gradients over 0.3 × 10²¹ V/m² that passed our other checks, our DFT code's and VASP's sizes differed by over a quarter at 17 of 48 sites of Ni and 12 of 44 of Ir, against 4% of all others.", "The remaining notes are on the crystal's structure and ground state.", "r²SCAN can give a metal moments that are too large, or that the real one lacks, and can choose the wrong order.", "r²SCAN's large moments on Mn made several metals' volumes over 5% too large in our tests."], "caution": "Some of these results are doubtful; see the notes after them.", "values": {"sites": {"Mn": {"Vzz_1e21_V_per_m2": -4.33, "asymmetry": 0.4, "Vzz_axis": "along ⟨110⟩ (towards a neighbouring Ni)", "isotope": "55Mn", "quadrupole_coupling_size_MHz": 34.6, "highest_NQR_line_MHz": 10.1}, "Ni": {"Vzz_1e21_V_per_m2": -2.83, "asymmetry": 0.01, "isotope": "61Ni", "quadrupole_coupling_size_MHz": 11.1, "highest_NQR_line_MHz": 5.54}, "Si": {"Vzz_1e21_V_per_m2": -3.61, "asymmetry": 0.21}}}, "structure": {"origin_choice": 2, "cell": {"a": 10.677}, "sites": [["Mn", "48f", 0.4353, 0.125, 0.125], ["Ni", "32e", 0.209, 0.209, 0.209], ["Si", "16c", 0, 0, 0]], "relaxed_in": "r²SCAN", "starting_structure": "a calculated one from the Materials Project"}, "ground_state": {"method": "r²SCAN", "program": "our DFT code", "energy_above_hull_meV_per_atom": 0, "magnetic_order": "ferrimagnetic", "kind_of_order_is_decided_in_this_method": false}, "notes_on_the_results": {"notes": ["By Löwdin's projections, Mn's d orbitals hold 5.59 electrons, and dxy + dx²−y² − (dxz + dyz)/2 − dz² is −0.06, with z along the axis of Vzz. These counts move charge from anions to cations, so they compare only between sites with like neighbours, and to about 0.03 electron. A positive imbalance makes Vzz more positive, but uneven p orbitals, which aren't counted, often outweigh it.", "At Ni and Si, a coarser mesh of k-points may change the gradient by up to a quarter, or by 0.04 × 10²¹ V/m² where it is small.", "The gradients are those of the magnetic state, whose order, uneven filling of the orbitals or slight distortion can give a site a gradient or an asymmetry that the structure's symmetry forbids. Where it makes a site's atoms differ, the largest is given. Vzz runs from −4.33 to −3.97 at Mn. An NQR line leaves out the hyperfine field of that order, which would split it.", "The remaining notes are on the crystal's structure and ground state.", "The magnetic order is undecided, since the lowest states are too close to rank with confidence.", "In its magnetic order, a distortion strains the crystal by up to 0.6% and shifts atoms by up to 0.06 Å, which is averaged out in the structure that is given."]}, "run_times": {"this_property": ["Our DFT code, r²SCAN single point with electric field gradients, 2 runs (24 atoms, spin-polarised): 51 s (7×7×7 k-mesh) and 88 s (600 k-points) on 16 vCPUs (AMD EPYC).", "Our DFT code, r²SCAN single point (24 atoms, 8×8×8 k-mesh, spin-polarised): 1.8 min on 16 vCPUs (AMD EPYC).", "Together these used 66 vCPU-minutes."]}}